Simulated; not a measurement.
{"formula": "As2Te3", "space_group": "C2/m", "property": "the elastic constants, and the bulk, shear and Young's moduli", "method": {"name": "small strains, starting from the crystal as relaxed in PBEsol", "program": "our DFT code", "run_in": "PBEsol", "as_run": ["Our DFT code strained the relaxed crystal, in PBEsol."], "by_quantity": ["bulk modulus: PBEsol, Hill's mean"], "in_general": "The cell is strained slightly along each independent direction, its atoms are relaxed, and the elastic constants are read from the stresses, in the ground state's own method and magnetic order. The moduli are Hill's means for a dense polycrystal at 0 K. They say how a perfect crystal gives at first, and nothing of when it yields or breaks. Our DFT code, VASP or ABINIT gives the forces and stresses, and our own scripts fit the constants to them. Outside our DFT code they also relax the atoms, and they correct VASP's stress for its cutoff.", "caveats": ["The moduli of chains, molecules or separate atoms can depend strongly on how dispersion forces are treated. In our tests on seven such crystals, rVV10 multiplied r²SCAN's bulk modulus by 1.0 to 2.1, most in a noble gas and least in those with hydrogen bonds."]}, "notes": ["Our DFT code strained the relaxed crystal, in PBEsol.", "The moduli of chains, molecules or separate atoms can depend strongly on how dispersion forces are treated. In our tests on seven such crystals, rVV10 multiplied r²SCAN's bulk modulus by 1.0 to 2.1, most in a noble gas and least in those with hydrogen bonds."], "caution": "Some of these results are doubtful; see the notes after them.", "structure": {"cell": {"a": 14.144, "b": 4.024, "c": 9.757, "beta": 96.15}, "sites": [["As", "4i", 0.1152, 0, 0.4471], ["As", "4i", 0.2991, 0, 0.8583], ["Te", "4i", 0.1236, 0, 0.9623], ["Te", "4i", 0.2816, 0, 0.3408], ["Te", "4i", 0.4705, 0, 0.7149]], "relaxed_in": "PBEsol", "starting_structure": "a measured one from the Crystallography Open Database"}, "values": {"bulk_modulus_in_GPa": 31, "shear_modulus_in_GPa": 23, "Young's_modulus_in_GPa": 55}, "notes_on_the_results": {"notes": ["Elastic constants in GPa (atoms relaxed under strains of about 1%, x along a and y in the plane of a and b): C₁₁ = 47.9, C₁₂ = 9.7, C₁₃ = 10.8, C₂₂ = 96.4, C₂₃ = 32.1, C₃₃ = 51.2, C₄₄ = 45.8, C₅₅ = 20.8, C₆₆ = 16.7, C₁₅ = −8.0, C₂₅ = 13.2, C₃₅ = 1.2, C₄₆ = 11.2.", "A polycrystal, by Hill's mean: bulk modulus 31.1 GPa, shear modulus 22.6 GPa, Young's modulus 54.6 GPa, Poisson's ratio 0.21. The crystal is so anisotropic that the mean is only a rough guide, since Reuss's and Voigt's bounds put the shear modulus between 19.1 and 26.2 GPa."]}, "run_times": {"this_calculation": ["Our DFT code, PBEsol relaxation in a fixed cell for the elastic constants, 9 runs (10 atoms, 1,176 k-points): from 72 s (5 steps) to 3.3 min (6 steps) on 16 vCPUs, summing to 21 min.", "Our DFT code, PBEsol single point for the elastic constants (10 atoms, 1,176 k-points): 18 s on 16 vCPUs (AMD EPYC).", "Together these used 5.6 vCPU-hours."]}}